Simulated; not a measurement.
{"formula": "Y3Mg3Ni2", "space_group": "C2/m", "property": "electric field gradients and quadrupole couplings", "method": {"name": "r²SCAN", "program": "our DFT code", "known_error": "In our tests on 74 crystals, 83 quadrupole couplings of various elements lay typically 10% from the measured ones, and within 25% four times in five, though small ones can be far off."}, "notes": ["The gradients are for atoms at rest. Vzz is the tensor's principal value of largest size. A coupling is the size of eQVzz/h, for the isotope's tabulated quadrupole moment Q (Stone, IAEA, INDC(NDS)-0833, 2021). A site's number counts its element's sites in the structure's order.", "The gradient at Ni is less sure than the known error says. In our repeats of gradients over 0.3 × 10²¹ V/m² that passed our other checks, our DFT code's and VASP's sizes differed by over a quarter at 17 of 48 sites of Ni and 12 of 44 of Ir, against 4% of all others."], "caution": "Some of these results are doubtful; see the notes after them.", "structure": {"cell": {"a": 17.616, "b": 4.108, "c": 5.148, "beta": 100.43}, "sites": [["Y", "2a", 0, 0, 0], ["Y", "4i", 0.1704, 0, 0.5942], ["Mg", "2d", 0, 0.5, 0.5], ["Mg", "4i", 0.3586, 0, 0.9225], ["Ni", "4i", 0.2325, 0, 0.1229]], "relaxed_in": "r²SCAN", "starting_structure": "a calculated one from the Alexandria database"}, "values": {"sites": {"Y1": {"Vzz_1e21_V_per_m2": -5.09, "asymmetry": 0.34}, "Y2": {"Vzz_1e21_V_per_m2": -3.16, "asymmetry": 0.46}, "Mg1": {"Vzz_1e21_V_per_m2": -0.39, "asymmetry": 0.39, "Vzz_axis": "at 39° to its shortest bond (to Y)", "isotope": "25Mg", "quadrupole_coupling_size_MHz": 1.89, "highest_NQR_line_MHz": 0.552}, "Mg2": {"Vzz_1e21_V_per_m2": 1.37, "asymmetry": 0.61, "Vzz_axis": "at 81° to its shortest bond (to Ni)", "isotope": "25Mg", "quadrupole_coupling_size_MHz": 6.58, "highest_NQR_line_MHz": 1.85}, "Ni": {"Vzz_1e21_V_per_m2": 3.08, "asymmetry": 0.11, "isotope": "61Ni", "quadrupole_coupling_size_MHz": 12.0, "highest_NQR_line_MHz": 6.04}}}, "ground_state": {"method": "r²SCAN", "program": "our DFT code", "energy_above_hull_meV_per_atom": 56, "magnetic_order": "none"}, "notes_on_the_results": {"notes": ["At Y1, Y2 and Ni, a coarser mesh of k-points may change the gradient by up to a quarter, or by 0.04 × 10²¹ V/m² where it is small."]}, "run_times": {"this_property": ["Our DFT code, r²SCAN single point with electric field gradients, 2 runs (8 atoms): 15 s (1,080 k-points) and 23 s (2,352 k-points) on 16 vCPUs (AMD EPYC)."]}}